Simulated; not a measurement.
{"fragment": "CH3", "formula": "CH3", "covered_by": "PF3*, 2 in the cell, or 1.9 a nm²", "face": "RuAl(100)", "about": "Part of a network of reactions for the thermal atomic layer deposition of RuAl on itself. The slab was cut from the crystal at rev-vdW-DF2's lattice (a = 2.993 Å), and is 8.8 Å thick, with its lowest 57% of atoms held and Al outermost. In rev-vdW-DF2 it had the lowest surface energy of 8 endings of 5 low-index faces that aren't polar, each in its smallest cell, at chemical potentials midway between those of the film's equilibria with its two neighbouring solids. In rev-vdW-DF2's tests of this slab with Cl, CO and an adatom, a finer k-mesh than the energies' moved an energy of adsorption by up to 0.02 eV (0.9%), a wider cell (where the site was the same) by 0.02 eV (0.9%), and more held layers by 0.02 eV (1.2%), where the percentages are of those energies' mean size.", "method": "Plane-wave PAW DFT in our DFT code. rev-vdW-DF2 made the structures and vibrations, from starts that learned potentials proposed, and r²SCAN+rVV10, optB88-vdW and RPBE are single points on those structures. optB88-vdW is close kin to rev-vdW-DF2, so their agreement shows little. RPBE has no dispersion, so it binds large fragments too weakly, to the slab and to each other. A star marks what is adsorbed. Energies are electronic, with no zero-point energy unless they say so. PET-MAD ran with D3 dispersion. The slab is Al48Ru36, with its lowest 48 atoms held, in a cell of 1.07 nm² by 25 Å, with a dipole correction. Its k-mesh is 2×2 shifted for structures and 3×3 for energies, which are extrapolated from a Gaussian smearing of 0.2 eV. Each energy had a search for lower electronic states. rev-vdW-DF2's also tested for a magnet, and the other methods have spin only where it found one. In a bond or a structure the slab's atoms are marked (s) and the layer's (l), and z is from the slab's highest atom under the layer alone. Atoms count as bonded within 1.22 times the sum of their covalent radii plus 0.1 Å, and hollows of different stacking aren't told apart. Wavenumbers are with the slab held still, so by the reduced mass the stretch of a bond to one of its atoms is too low, by up to about half where that atom is much the lighter. The layer is held still too, so the stretch of a heavy atom's bond to one of its light atoms can be several times too low. The layer's copies are spectators, and whatever the equation names is added to them. Every structure has that same count, which stay whole on the slab but are arranged anew, and its energy is taken against the layer alone, as its own search arranged it, which needn't be the lowest way. What is added can squeeze the spectators into the rest of a small cell, which can cost more than on a wide face at this coverage. Only a metal atom that is added, bare or in a complex, may bond to spectators, and not if one of its ligands is their like. Any other bond to one counts as another species, and so as another step. Whether such a layer would form, or last at a process's temperature, isn't tested here.", "the_layer_alone_in_rev-vdW-DF2": {"copies_by_their_bonds": {"F to 1 Al (×2); P to 4 Al": 2}}, "known_errors": ["Against 9 binding energies of H, O and small molecules on Ru, Rh and Ir, derived from measurements, the mean absolute error was 0.33 eV (29% of the mean size) in rev-vdW-DF2, 0.49 (43%) in r²SCAN+rVV10, 0.33 (29%) in optB88-vdW and 0.29 (25%) in RPBE. In rev-vdW-DF2, all of them were too strong. RPBE's error is mostly that of NH₃ and two alkanes, which it binds too weakly or not at all. In rev-vdW-DF2, 7 differences between them of over 0.2 eV (0.61 on average) were 25% off, and 100% had the right sign. So rev-vdW-DF2 missed our pass mark (0.2 eV and 25%, with differences under 50% off and 85% right in sign). Trends between faces are barely tested. No measured case had a halogen, a precursor or a large ligand, or was on Mo or a compound.", "That check is of clean faces. Among spectators only two values were checked, water's binding among O on Ru and CO's barrier to burning among O on Rh (with 0.44 of a layer, against the measured 0.5), and the mean absolute error was 0.18 eV (20% of the mean size) in rev-vdW-DF2, 0.33 (37%) in r²SCAN+rVV10, 0.18 (21%) in optB88-vdW and 0.27 (30%) in RPBE. These are too few for a pass.", "A lower arrangement may exist. A fragment that is no step's reactant has seldom had such a start.", "Of 161 random states and tops on covered faces, a search twice as long from another seed found one lower by over 0.1 eV for 29 (18%), by 1.12 eV at most, and only a higher one for 25. It found one for 1 of the 2 that had none.", "In 14 random cases with no spin in the narrower cells, VASP's r²SCAN+rVV10 gave the saddles' heights over their two ends within 0.008 eV of this program's on average (1.0% of their mean size), and 0.04 eV at worst."], "search": "The learned potential PET-MAD relaxed 68 starts, and then 32 changes to the lowest. Some were set aside, as a spectator broke up (12 starts). Another learned potential relaxed the lowest again. DFT relaxed 3 of the proposed structures.", "reaction": "CH3(g) → CH3*", "its_energy_eV": {"covered": {"rev-vdW-DF2": -2.19, "r²SCAN+rVV10": -1.98, "optB88-vdW": -2.23, "RPBE": -1.82, "range": "0.41 eV, 20% of their mean size (0.25 eV without RPBE)", "signs": "agree"}, "clean": {"rev-vdW-DF2": -2.35, "r²SCAN+rVV10": -2.12, "optB88-vdW": -2.38, "RPBE": -2.03}}, "rise_from_the_clean_face_eV": {"rev-vdW-DF2": 0.16, "r²SCAN+rVV10": 0.15, "optB88-vdW": 0.15, "RPBE": 0.21, "range": "0.06 eV, 36% of their mean size (0.01 eV without RPBE)", "signs": "agree"}, "in_rev-vdW-DF2": {"bonded": "C to 1 Al", "bonded_on_the_clean_face": "C to 1 Al", "bonds_to_the_slab_Å": {"C1–Al(s)": [1.99]}, "own_bonds_Å": {"C1–H2": 1.1, "C1–H3": 1.1, "C1–H4": 1.1}, "bader_charge_e": -0.75, "bader_charges_e": {"C1": -0.72, "H2": -0.01, "H3": -0.01, "H4": -0.02}, "work_function_eV": {"the_layer_alone": 5.1, "with_it": 5.29}, "to_the_nearest_spectators_Å": ["H3–P(l) 3.79", "H2–P(l) 3.80"], "structure_Å": "C1 0.00 0.00 2.18; H2 -1.03 0.02 2.57; H3 0.47 -0.92 2.57; H4 0.53 0.85 2.64; Al(s) 0.05 0.07 0.19; P(l) 2.95 -3.67 1.78; P(l) -4.52 1.31 1.78"}, "run_times": ["a search for a fragment's layers with the learned potential PET-MAD (100 atoms): 693 s on 16 vCPUs (AMD EPYC).", "anneals by molecular dynamics, and relaxations with a learned potential, and not DFT (92 atoms): 126 s on one shared H100.", "relaxations with a learned potential, and not DFT, 2 runs (92 to 96 atoms): 1 s each on one shared H100.", "rev-vdW-DF2 relaxation of a slab in our DFT code, 8 runs (92 to 96 atoms): 71 to 342 s each on 16 vCPUs (AMD EPYC, Intel Xeon).", "rev-vdW-DF2 single point on a slab in our DFT code, with a search for lower electronic states, 3 runs (92 to 96 atoms): 28 to 885 s each on 16 vCPUs (AMD EPYC, Intel Xeon).", "a search for a fragment's poses with the learned potential PET-MAD (88 atoms): 96 s on 16 vCPUs (Intel Xeon).", "a search for a fragment's poses among spectators with the learned potential PET-MAD (96 atoms): 699 s on 16 vCPUs (Intel Xeon).", "r²SCAN+rVV10 single point on a slab in our DFT code, with a search for lower electronic states, 2 runs (92 to 96 atoms): 168 to 206 s each on 16 vCPUs (AMD EPYC, Intel Xeon).", "optB88-vdW single point on a slab in our DFT code, with a search for lower electronic states, 2 runs (92 to 96 atoms): 58 to 65 s each on 16 vCPUs (AMD EPYC, Intel Xeon).", "RPBE single point on a slab in our DFT code, with a search for lower electronic states, 2 runs (92 to 96 atoms): 39 to 41 s each on 16 vCPUs (AMD EPYC).", "rev-vdW-DF2 force constants of an adsorbate by finite differences in our DFT code (96 atoms): 648 s on 16 vCPUs (Intel Xeon)."]}